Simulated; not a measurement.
{"formula": "C9H11CuNO3", "space_group": "P-1", "property": "refractive index and optical absorption", "method": {"name": "r²SCAN+rVV10 by independent particles, moved to HSE06's gap, without excitons, local fields, phonons or spin–orbit coupling", "program": "dft", "known_error": "We have no test on magnets, and in our tests on 54 other crystals with direct gaps over 1.2 eV, it missed the refractive index measured below the gap by 3% on average."}, "notes": ["The onsets share the error of HSE06's gap. In our tests on nine magnetic oxides of copper, HSE06's gap was always wider than the measured one, by 1.4 eV on average.", "Coordinates of k are in the reciprocal axes of the conventional cell.", "The remaining notes are on the crystal's structure and ground state.", "r²SCAN binds monovalent Cu in oxides too weakly against divalent Cu and the metal, by about 0.1 eV for each Cu atom in our test against measurement. So it makes Cu₂O unstable against CuO and Cu, though the real one is stable.", "Without a U, the gap in r²SCAN+rVV10 of a compound with moments on an open d shell can be several times too narrow.", "r²SCAN+rVV10 can choose the wrong magnetic order, or give one to a crystal that really has none."], "caution": "Some of these results are doubtful; see the notes after them.", "structure": {"cell": {"a": 7.225, "b": 7.8, "c": 8.513, "alpha": 99.83, "beta": 103.74, "gamma": 95.06}, "sites": [["N", "2i", 0.2164, 0.3669, 0.4823], ["H", "2i", 0.0236, 0.9237, 0.1302], ["H", "2i", 0.1069, 0.8964, 0.8415], ["H", "2i", 0.2095, 0.1814, 0.098], ["H", "2i", 0.2365, 0.5308, 0.7033], ["H", "2i", 0.2249, 0.4799, 0.1217], ["H", "2i", 0.28, 0.8078, 0.596], ["H", "2i", 0.2681, 0.7815, 0.2979], ["H", "2i", 0.3286, 0.1093, 0.2758], ["H", "2i", 0.3042, 0.7271, 0.0041], ["H", "2i", 0.4802, 0.6187, 0.9259], ["H", "2i", 0.4597, 0.8428, 0.9159], ["Cu", "2i", 0.1385, 0.1678, 0.5772], ["C", "2i", 0.0226, 0.0478, 0.2132], ["C", "2i", 0.2035, 0.1703, 0.2228], ["C", "2i", 0.2154, 0.3501, 0.3217], ["C", "2i", 0.2378, 0.5281, 0.576], ["C", "2i", 0.2295, 0.4983, 0.2519], ["C", "2i", 0.2591, 0.6802, 0.5154], ["C", "2i", 0.2523, 0.6646, 0.3489], ["C", "2i", 0.4109, 0.1966, 0.842], ["C", "2i", 0.4509, 0.7422, -0.0099], ["O", "2i", 0.0192, 0.0154, 0.3686], ["O", "2i", 0.2655, 0.2802, 0.8064], ["O", "2i", 0.4396, 0.0702, 0.7441]], "relaxed_in": "r²SCAN+rVV10", "starting_structure": "a measured one from the Crystallography Open Database"}, "values": {"refractive_index_at_long_wavelengths": 1.68, "electronic_permittivity": 2.81, "refractive_index_at_589_nm": 1.71, "refractive_index_at_589_nm_by_polarisation": {"at 10° from a": 1.57, "at 19° from c": 1.75, "at 31° from b": 1.8}, "birefringence_at_long_wavelengths": 0.21, "birefringence_at_589_nm": 0.232, "abbe_number": 32, "onset_of_direct_absorption_at_1_per_μm_eV": 4.16, "onset_above_band_gap_eV": 0.02, "onset_of_direct_absorption_at_10_per_μm_eV": 4.16, "direct_absorption_at_589_nm_per_μm": 0, "efficiency_of_an_ideal_solar_cell_0.5_μm_thick_by_direct_absorption_percent": 0.0}, "ground_state": {"method": "r²SCAN+rVV10", "program": "dft", "energy_above_hull_meV_per_atom": 188, "magnetic_order": "antiferromagnetic"}, "notes_on_the_results": {"notes": ["Every transition is moved up by 2.24 eV, which makes the least direct gap 4.16 eV, as in HSE06. That is also its band gap, to within 0.02 eV.", "The transition across r²SCAN+rVV10's least direct gap, at the zone-boundary point k = (0.5, 0, 0), is weak: its Kane energy 2|p|²/m is 0.14 eV, as a mean over polarisations. The first transition at that point whose mean Kane energy is 1 eV or more lies 2.80 eV higher. But absorption is strong just above that gap, so the transition across the least direct gap doesn't describe the edge.", "Some polarisation reaches 1 per μm at 4.16 eV, but from 4.28 to 4.52 eV none does, and only at 5.03 eV do they all. The first polarisation lies at 45° from b and the last at 12° from a, 71° apart. In between, the strongest absorption falls back to 0.00 per μm, at 4.37 eV.", "Up to 11 eV, the mean ε₂, smoothed by 0.1 eV, has 7 peaks, of which the lowest in energy and the most prominent are 0.24 at 5.0 eV, 2.8 at 6.8 eV, 2.8 at 7.6 eV and 2.1 at 8.7 eV.", "The shift exceeds the gap that it corrects, so the strength of the absorption near the edge is uncertain. Where that absorption is strong, the index is uncertain too, even at long wavelengths. In a magnet one shift for all transitions is crude, and those within an ion's own shell, which colour many such crystals, are missing. Local fields, which are strong in a molecule or a molecular ion, would lower the index most along its bonds, and can halve the birefringence, though they hardly changed a carbonate's.", "A weaker band lies below the main absorption, and the onset at 1 per μm may be either's.", "The remaining notes are on the crystal's structure and ground state.", "Its volume ends 8% smaller and its cell's a ends 6% shorter than in the measured structure from which it began. The calculation leaves out thermal and zero-point expansion."]}, "run_times": {"this_property": ["HSE06 single point with band energies (50 atoms, 18 k-points, bands at 6 k-points, spin-polarised): 92 s on 16 vCPUs (AMD EPYC).", "r²SCAN+rVV10 single point with independent-particle optics (50 atoms, 96 k-points, 48-point k-mesh for the optics, 204 bands, k·p interpolation between the k-points, spin-polarised): 2.0 min on 16 vCPUs (AMD EPYC).", "r²SCAN+rVV10 single point with independent-particle optics (50 atoms, 96 k-points, 1 k-point for the optics, 64 empty bands, spin-polarised): 5.4 min on 16 vCPUs (Intel Xeon).", "Together these used 2.4 vCPU-hours."]}}